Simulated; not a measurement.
{"formula": "Sc6Rh2Sn", "space_group": "Immm", "property": "magnetic ground state among collinear orders", "method": {"name": "r²SCAN", "program": "dft", "known_error": "On metals with no moment on V to Ni or in an f shell in our tests, it told rightly whether a magnet has a net moment or is an antiferromagnet in 4 of 7, gave moments to 7 of 18 that have no magnetic order, and made weak magnets' moments several times too large. Its competing phases and elements may have used any of our builds. Put on one zero, their energies agreed within 0.13 meV per atom in nine of ten, but about one magnetic run in fifty ended in another state."}, "notes": ["The values leave out spin–orbit coupling."], "structure": {"cell": {"a": 8.867, "b": 8.969, "c": 9.648}, "sites": [["Sc", "8l", 0, 0.2912, 0.2371], ["Sc", "8m", 0.1972, 0, 0.1717], ["Sc", "8n", 0.2886, 0.3149, 0], ["Rh", "4g", 0, 0.1632, 0], ["Rh", "4i", 0, 0, 0.3632], ["Sn", "2b", 0, 0.5, 0.5], ["Sn", "2d", 0.5, 0, 0.5]], "relaxed_in": "r²SCAN", "starting_structure": "a calculated one from the Alexandria database"}, "values": {"magnetic_order": "none", "kind_of_order_is_decided_in_this_method": true, "net_moment_μB_per_formula_unit": 0.0}, "ground_state": {"method": "r²SCAN", "program": "dft", "energy_above_hull_meV_per_atom": 35}, "notes_on_the_results": {"notes": ["No lower state came from starting with parallel or opposed spins."]}}